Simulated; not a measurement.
{"formula": "Pd6Au3Al", "space_group": "P2_1/m", "property": "orbital make-up of the electronic states", "method": {"name": "r²SCAN, with Löwdin's projections of the states", "program": "our DFT code", "known_error": "In our tests on 61 crystals, our DFT code and VASP agreed within 0.05 eV on a centre and 1 point on a share nine times in ten, but another choice of orbitals often changes a share by 10 to 60% of itself, and typically moves a centre by 0.1 eV, or by 0.3 for an early metal's d and 0.7 for a metal's p."}, "notes": ["Our DFT code projects the states on free atoms' orbitals, made orthogonal by Löwdin's method, and our own script averages over energy, so counts and shares are approximate.", "A shell's centre is the mean energy of the middle 80% of its filled states, over all its element's atoms, and its marks are the means around their 10% and 90% points. Its count includes its share of the bonds, so a formally empty shell has one too.", "Energies are from the Fermi level, and states are counted down to −12 eV, or −17 for Al 3p. A shell may have gaps between its marks, so its centre is a mean and needn't be a level. Weight in a distant band can pull a mark far out, and the centre too.", "Densities of states are of both spins, and are converged to about 5%, except beside narrow peaks and in dips. Those at the Fermi level are averaged over about 0.1 eV, so beside a steep edge they take in its tail.", "The rest of the states lies in shells that aren't named, such as most elements' outer s, or in no orbital, as between the atoms. Most metals' empty p shells aren't projected on, so their neighbours' counts and shares take in part of that weight.", "These states are calculated without spin–orbit coupling, which would split Au 5d."], "values": {"filled_shells": {"Pd 4d": {"electrons_per_atom": 9.4, "centre_eV": -2.47, "lower_mark_eV": -4.8, "upper_mark_eV": -0.7}, "Au 5d": {"electrons_per_atom": 9.7, "centre_eV": -4.01, "lower_mark_eV": -5.6, "upper_mark_eV": -1.5}, "Al 3p": {"electrons_per_atom": 1.9, "centre_eV": -4.02, "lower_mark_eV": -6.3, "upper_mark_eV": -1.3}}, "states_at_the_fermi_level_per_eV_per_atom": 0.49, "mean_states_per_eV_per_atom_in_ranges_from_the_fermi_level": {"−1.5 to 0 eV": 1.41, "−0.3 to 0 eV": 0.73, "0 to 0.3 eV": 0.37, "0 to 1.5 eV": 0.28}, "shares_at_the_fermi_level_percent": {"Pd 4d": 64, "Au 5d": 11, "Al 3p": 4, "the rest": 20}, "states_at_the_fermi_level_per_eV_per_atom_of_its_element": {"Pd 4d": 0.52, "Au 5d": 0.18, "Al 3p": 0.21}}, "structure": {"cell": {"a": 8.529, "b": 4.073, "c": 8.965, "beta": 94.15}, "sites": [["Pd", "2e", 0.0456, 0.25, 0.3899], ["Pd", "2e", 0.154, 0.25, 0.6908], ["Pd", "2e", 0.2151, 0.25, 0.9904], ["Pd", "2e", 0.4509, 0.25, 0.5991], ["Pd", "2e", 0.6578, 0.25, 0.1995], ["Pd", "2e", 0.8792, 0.25, 0.8265], ["Au", "2e", 0.3438, 0.25, 0.2898], ["Au", "2e", 0.5537, 0.25, 0.9034], ["Au", "2e", 0.7533, 0.25, 0.5076], ["Al", "2e", 0.9382, 0.25, 0.1202]], "relaxed_in": "r²SCAN", "starting_structure": "a calculated one from the Alexandria database"}, "ground_state": {"method": "r²SCAN", "program": "our DFT code", "energy_above_hull_meV_per_atom": 1, "magnetic_order": "none"}, "notes_on_the_results": {"notes": ["Within 1.5 eV of the Fermi level the density of states, per eV and atom and averaged over about 0.1 eV, is highest (1.82) at −0.95 eV. Within 1.5 eV of the Fermi level it is lowest (0.24) at +1.10 eV."]}, "run_times": {"this_property": ["Our DFT code, r²SCAN single point with density of states (20 atoms, 144 k-points, 1,024-point k-mesh for the density of states): 99 s on 16 vCPUs (Intel Xeon)."]}}